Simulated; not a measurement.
{"capacitor": "A film of polar (Pca2₁) Hf₀.₅Zr₀.₅O₂ (001), 8 cation planes thick, at the polar bulk's lattice, between Ti-ended TiN(111) electrodes, with Ga in place of all the outermost cations and 1/2 O removed for each outermost cation at the top face", "model": "It's a periodic stack at 0 K, which starts as one domain with abrupt, coherent interfaces, though the search may move their outermost anions. One slab of the electrode joins the film's top to the next image's bottom, which shorts the capacitor. The cell's area is 79.2 Å², each plane has 6 of the film's cations, and the electrodes are strained onto it. The alloy is one ordered arrangement, with the same composition in every layer, so its gap can differ from a random alloy's. Unless a change is named, the film starts stoichiometric, with each face ending in half of a plane of O, one for each outermost cation. Polarisation is counted from the cubic fluorite's, with every O kept between its two planes of cations.", "method": "Plane-wave PAW DFT in VASP 6.6.1 at 520 eV, with 2 irreducible k-points, Gaussian smearing of 0.15 eV and no spin. For each face the learned potential PET-MAD proposed structures, from a basin-hopping search of the registry and the outermost atoms' places, at one orientation of the electrode. Where it found several low ones, they were ranked by three DFT steps each, in a film of 6 cation planes whose middle was held as in the bulk. The whole stack's atoms and its third cell vector were then relaxed in r²SCAN+rVV10, with PET-MAD proposing the steps. Every other method is a single point on that structure. A barrier is the distance from the Fermi level to the film's band edge, extrapolated to its outermost cations along the straight line of the electrostatic potential at its middle's atoms, whose slope is the field. In a polar (001) fluorite that line is fitted with a tail from each face, which falls to 31% a plane, so its field is the one that the middle would have without the faces' distortions. r²SCAN+rVV10's edges are those of a crystal that repeats the film's middle, on a Γ-centred mesh and without spin–orbit coupling. Each other method's edges are those, moved by its difference from r²SCAN+rVV10 in the bulk. r²SCAN+rVV10, PBEsol, LDA and RPBE, whose gaps are too small, are each self-consistent in the whole stack. The values with HSE06's edges keep r²SCAN+rVV10's potential and Fermi level in the stack. The polarisation is the Berry phase of the crystal that repeats the middle, and the displacement field adds the electrons' response to the film's field, by PBEsol's optical permittivity. A layer's offset is null where it lacks a fifth or more of the bulk's anions. A contact is a pair within 1.2 times the sum of its covalent radii, and isn't a bond where anions lie between two metals.", "known_errors": "These ideal interfaces miss our marks against measured ones, which are rough, oxidised and full of defects. Our 52 barriers with HSE06's edges are a mean of 0.6 eV (28%) off, counting three that we couldn't calculate as wholly wrong, and their changes between electrodes 0.47 eV (94%), with 71% of signs right. In GaN the Fermi level always came out too near the valence band, by up to 1.2 eV. In our own tests, HSE06 in the whole stack differed from its edges alone by a mean of 0.15 eV, and by up to 0.7 (25%). An electrode twice as thick moved two stacks' barriers by up to 0.07 eV (3%), and Quantum ESPRESSO matched VASP's PBEsol barriers to a mean of 0.01 eV (under 1%). The barriers' changes on switching also miss our mark. Eight are a mean of 0.7 eV (130%) from measured ones, which is worse than guessing no change. SrRuO₃'s screening length on BaTiO₃ is 2.1 and 3.4 times two measured ones. An electrode twice as thick moved two stacks' changes by 0.05 eV (14 and 10%). The four built-in voltages that we checked against measurements were a mean of 1.3 V (about 190%) off, and two had the wrong sign. These energies have no measured values to be checked against. Faces of nearly the same energy can have very different barriers, and the search can miss a lower one. Between HfO₂, Hf₀.₅Zr₀.₅O₂ and ZrO₂ on one electrode, beyond the usual shift between those films, 30% of the barriers differed by over 0.25 eV (14% of their mean), and the worst by 2.5 eV, which can reverse the change on switching. So such a difference may come from the face that was found, and not from the film or electrode.", "numerical_checks": {"polarised_upwards": "The relaxation took 9 DFT points, and left a largest force of 0.021 eV/Å. With the faces' tails fitted, r²SCAN+rVV10's voltage across the film, as the top's barrier less the bottom's, is 0.59 V, where a plain line gives 0.55. A single point with spin ended with moments of up to 0.30 µB, on Ti, and an energy 0.077 eV a cell lower. A finer k-mesh moves PBEsol's barriers by up to 0.023 eV (0.6% of its gap), and the voltage across the film from 0.570 to 0.572 V (by 0%). Spin moves r²SCAN+rVV10's barriers by up to 0.038 eV (0.8% of its gap), and the voltage across the film from 0.592 to 0.634 V (by 7%).", "polarised_downwards": "The relaxation took 11 DFT points, and left a largest force of 0.028 eV/Å. With the faces' tails fitted, r²SCAN+rVV10's voltage across the film, as the top's barrier less the bottom's, is 1.77 V, where a plain line gives 1.18. A single point with spin ended with moments of up to 0.29 µB, on Ti, and an energy 0.081 eV a cell lower. A finer k-mesh moves PBEsol's barriers by up to 0.003 eV (0.1% of its gap), and the voltage across the film from 1.658 to 1.657 V (by 0%). Spin moves r²SCAN+rVV10's barriers by up to 0.015 eV (0.3% of its gap), and the voltage across the film from 1.765 to 1.776 V (by 1%)."}, "doubts": ["Some of these results are doubtful; see the notes after them."], "the_film's_bulk": {"lattice": "stress-free", "atoms_in_its_cell": 12, "that_cell's_r²SCAN+rVV10_edges_A": [5.245, 5.035, 5.057], "angles_deg": [90.0, 90.0, 90.0], "gaps_eV": {"r²SCAN+rVV10": 4.59, "PBEsol": 4.03, "LDA": 3.97, "RPBE": 4.14, "TASK": 5.33, "HSE06": 5.75}, "the_polar_phase's_r²SCAN+rVV10_polarisation_across_the_film_uC_per_cm2": 54.7, "its_PBEsol_optical_permittivity": 5.22}, "the_electrodes": {"crystal": "rock-salt TiN", "face": "Ti-ended TiN(111)", "r²SCAN+rVV10_bulk_a_b_c_A": [4.222, 4.222, 4.222], "principal_strains_to_fit_the_film_percent": [1.4, 1.2], "atomic_planes": 7, "atoms_in_its_first_plane": {"Ti": 10}}, "on_switching": {"about": "Each polarity has its own lowest interfaces, so these include any change in their bonding or registry, which a real electrode may not follow. The effective screening length is ε₀ times the barrier's change over the displacement field's, and is negative where that bonding outweighs the imperfect screening.", "the_bottom_electrode": {"electron_barrier_with_the_polarisation_pointing_away_less_towards_it_eV": {"r²SCAN+rVV10": 0.62, "PBEsol": 0.56, "LDA": 0.55, "RPBE": 0.58, "the_methods_agree_in_sign": "yes", "PBEsol_on_a_finer_k-mesh": 0.54, "r²SCAN+rVV10_with_spin": 0.6}, "r²SCAN+rVV10_effective_screening_length_A": 0.059}, "the_top_electrode": {"electron_barrier_with_the_polarisation_pointing_away_less_towards_it_eV": {"r²SCAN+rVV10": 0.55, "PBEsol": 0.53, "LDA": 0.56, "RPBE": 0.52, "the_methods_agree_in_sign": "yes", "PBEsol_on_a_finer_k-mesh": 0.55, "r²SCAN+rVV10_with_spin": 0.54}, "r²SCAN+rVV10_effective_screening_length_A": 0.053}, "built-in_voltage_as_the_top's_electron_barrier_less_the_bottom's_interpolated_to_no_displacement_field_V": {"r²SCAN+rVV10": 1.37, "PBEsol": 1.29, "LDA": 1.31, "RPBE": 1.3, "the_methods_agree_in_sign": "yes"}, "mean_of_the_two_electron_barriers_upwards_less_downwards_eV": {"r²SCAN+rVV10": 0.03, "PBEsol": 0.02, "LDA": 0.0, "RPBE": 0.03, "the_methods_agree_in_sign": "too close to tell"}, "energy_polarised_upwards_less_downwards_J_per_m2": {"r²SCAN+rVV10": -0.89, "PBEsol": -0.76, "LDA": -0.74, "RPBE": -0.81, "the_methods_agree_in_sign": "yes", "PBEsol_on_a_finer_k-mesh": -0.76, "r²SCAN+rVV10_with_spin": -0.89}, "r²SCAN+rVV10_voltage_on_the_top_electrode_that_would_make_both_equally_stable_to_first_order_V": 0.96}, "what_the_change_does": {"about": "These are against the same capacitor with no change. The changed face was searched afresh, so they include any change in its reconstruction or registry, which can outweigh a small change's own effect.", "without_the_change": "It stays polar, with 90% of the bulk's polarisation across its middle, though at a face it became distorted.", "polarised_upwards": {"outcome": "It stays polar, with 109% of the bulk's polarisation across its middle.", "shift_of_the_top's_electron_barrier_eV": {"r²SCAN+rVV10": 1.21, "PBEsol": 1.09, "LDA": 1.07, "RPBE": 1.13, "the_methods_agree_in_sign": "yes"}}, "polarised_downwards": {"outcome": "It stays polar, with 66% of the bulk's polarisation across its middle, though at a face it became distorted.", "shift_of_the_top's_electron_barrier_eV": {"r²SCAN+rVV10": 1.22, "PBEsol": 1.15, "LDA": 1.16, "RPBE": 1.15, "the_methods_agree_in_sign": "yes"}}}, "polarised_upwards": {"outcome": "It stays polar, with 109% of the bulk's polarisation across its middle.", "between_the_outermost_cation_planes_A": 17.34, "barriers_at_the_bottom_and_top_eV": {"HSE06's edges on r²SCAN+rVV10's line-up": {"for_electrons": [1.43, 2.02], "for_holes": [4.35, 3.75]}, "r²SCAN+rVV10": {"for_electrons": [1.0, 1.6], "for_holes": [3.61, 3.02]}, "PBEsol": {"for_electrons": [0.83, 1.4], "for_holes": [3.22, 2.65]}, "LDA": {"for_electrons": [0.79, 1.37], "for_holes": [3.2, 2.63]}, "RPBE": {"for_electrons": [0.88, 1.46], "for_holes": [3.28, 2.7]}, "PBEsol_on_a_finer_k-mesh": {"for_electrons": [0.81, 1.38], "for_holes": [3.24, 2.67]}, "r²SCAN+rVV10_with_spin": {"for_electrons": [0.97, 1.6], "for_holes": [3.65, 3.02]}}, "upward_field_in_the_film_MV_per_cm": {"r²SCAN+rVV10": 3.4, "PBEsol": 3.3, "LDA": 3.3, "RPBE": 3.3}, "r²SCAN+rVV10_in_the_middle": {"upward_polarisation_of_its_structure_at_no_field_uC_per_cm2": 59.9, "upward_displacement_field_uC_per_cm2": 61.4, "strain_across_the_film_percent": -0.2}, "r²SCAN+rVV10_cation_planes_from_the_bottom": {"height_A": [0.0, 2.49, 5.02, 7.55, 10.07, 12.6, 15.12, 17.34], "cations'_offset_above_their_layer's_anions_A": [null, 0.3, 0.31, 0.31, 0.31, 0.31, 0.32, null], "that_offset_in_the_bulk_A": [0.29, 0.29, 0.29, 0.29, 0.29, 0.29, 0.29, 0.29], "states_at_the_Fermi_level_per_eV_and_cation": [0.22, 0.0099, 0.0011, 9.3e-05, 0.00011, 0.0013, 0.014, 0.095], "cations'_mean_Bader_charge_e": [2.23, 2.67, 2.67, 2.67, 2.67, 2.67, 2.67, 0.71]}, "r²SCAN+rVV10_interfaces": {"bottom": {"outermost_cations_to_the_electrode's_first_plane_A": 2.8, "that_plane's_buckling_A": 0.14, "outermost_non-metals'_heights_beyond_those_cations_A": {"O": [1.42, 1.45, 1.51, 1.54, 1.69, 1.7]}, "contacts_from_the_film_to_the_electrode": [{"pair": "O–Ti", "per_nm2": 22.7, "shortest_and_mean_A": [2.08, 2.16]}, {"pair": "Zr–Ti", "per_nm2": 12.6, "shortest_and_mean_A": [2.93, 3.43]}, {"pair": "Hf–Ti", "per_nm2": 13.9, "shortest_and_mean_A": [2.95, 3.47]}], "Bader_charge_of_the_electrode's_nearer_half_e_per_nm2": 6.24, "outermost_non-metals'_mean_Bader_charges_e": {"O": -1.4}, "search": "PET-MAD relaxed 192 structures, and DFT tried 4. In J/m² over the chosen one they had 0.05, 0.00, 0.08, 0.08 in r²SCAN+rVV10, roughly, and -0.01, 0.00, 0.02, 0.09 on PET-MAD."}, "top": {"outermost_cations_to_the_electrode's_first_plane_A": 2.3, "that_plane's_buckling_A": 0.13, "outermost_non-metals'_heights_beyond_those_cations_A": {"O": [1.2, 1.2, 1.23]}, "contacts_from_the_film_to_the_electrode": [{"pair": "O–Ti", "per_nm2": 11.4, "shortest_and_mean_A": [1.97, 2.01]}, {"pair": "Ga–Ti", "per_nm2": 22.7, "shortest_and_mean_A": [2.59, 2.94]}], "this_face_has_reacted": "The electrode took 3 of the film's O in each cell, against 6 of its cations in a plane.", "Bader_charge_of_the_electrode's_nearer_half_e_per_nm2": 7.01, "outermost_non-metals'_mean_Bader_charges_e": {"O": -1.29}, "search": "PET-MAD relaxed 192 structures, and DFT tried 4. In J/m² over the chosen one they had 0.00, 0.05, 0.15, 0.11 in r²SCAN+rVV10, roughly, and 0.00, 0.04, 0.11, 0.14 on PET-MAD."}}, "r²SCAN+rVV10_structure": {"formula": "O93Hf21Zr21Ga6Ti40N30", "cell_A": [[5.245, 0.0, 0.0], [0.005, 15.105, 0.0], [-2.273, 1.842, 29.539]], "only_these_atoms_are_printed": "those from 0.7 Å inside the outermost cations' planes to 3.7 Å outside", "atoms_x_y_z_A": "Ti 3.40 11.96 -2.88; Ti 0.80 10.45 -2.87; Ti 0.71 13.49 -2.83; Ti 0.76 4.46 -2.80; Ti 3.31 8.97 -2.78; Ti 3.41 2.86 -2.78; Ti 3.27 14.97 -2.78; Ti 0.66 1.40 -2.76; Ti 0.76 7.44 -2.74; Ti 3.37 5.93 -2.74; O 4.32 10.52 -1.70; O 1.69 11.99 -1.69; O 4.22 1.27 -1.54; O 1.43 14.92 -1.51; O 4.10 13.51 -1.45; O 1.44 9.03 -1.42; Hf 5.09 14.99 -0.05; Zr 2.51 7.52 -0.03; Zr 2.54 2.43 -0.02; Hf 5.16 4.93 -0.01; Hf 5.20 9.90 0.04; Zr 2.57 12.55 0.07; O 3.45 5.88 0.65; Ga 2.64 10.10 17.30; Ga 0.24 12.37 17.32; Ga 0.11 7.64 17.33; Ga 2.85 14.61 17.36; Ga 0.23 2.70 17.37; Ga 2.85 4.86 17.38; O 0.19 0.23 18.54; O 2.82 1.81 18.54; O 2.80 7.73 18.57; Ti 1.06 10.87 19.58; Ti 3.71 12.29 19.62; Ti 1.07 13.92 19.62; Ti 3.69 6.31 19.62; Ti 3.70 9.17 19.65; Ti 1.12 1.67 19.65; Ti 3.74 0.33 19.65; Ti 3.69 3.17 19.66; Ti 1.18 7.74 19.68; Ti 1.02 4.72 19.71; N 1.97 12.30 20.70; N 4.58 10.80 20.70; N 4.57 13.79 20.72; N 1.96 9.31 20.73; N 1.95 3.27 20.78; N 1.96 6.21 20.78; N 4.57 4.75 20.78; N 4.59 7.75 20.79; N 1.97 0.21 20.80; N 4.59 1.77 20.82"}}, "polarised_downwards": {"outcome": "It stays polar, with 66% of the bulk's polarisation across its middle, though at a face it became distorted.", "between_the_outermost_cation_planes_A": 17.44, "barriers_at_the_bottom_and_top_eV": {"HSE06's edges on r²SCAN+rVV10's line-up": {"for_electrons": [0.8, 2.57], "for_holes": [4.99, 3.23]}, "r²SCAN+rVV10": {"for_electrons": [0.38, 2.15], "for_holes": [4.26, 2.49]}, "PBEsol": {"for_electrons": [0.27, 1.93], "for_holes": [3.8, 2.14]}, "LDA": {"for_electrons": [0.24, 1.92], "for_holes": [3.77, 2.1]}, "RPBE": {"for_electrons": [0.3, 1.97], "for_holes": [3.89, 2.21]}, "PBEsol_on_a_finer_k-mesh": {"for_electrons": [0.27, 1.93], "for_holes": [3.8, 2.14]}, "r²SCAN+rVV10_with_spin": {"for_electrons": [0.37, 2.14], "for_holes": [4.27, 2.49]}}, "upward_field_in_the_film_MV_per_cm": {"r²SCAN+rVV10": 10.1, "PBEsol": 9.5, "LDA": 9.6, "RPBE": 9.6}, "r²SCAN+rVV10_in_the_middle": {"upward_polarisation_of_its_structure_at_no_field_uC_per_cm2": -36.0, "upward_displacement_field_uC_per_cm2": -31.3, "strain_across_the_film_percent": 0.5}, "r²SCAN+rVV10_cation_planes_from_the_bottom": {"height_A": [0.0, 2.31, 4.83, 7.38, 9.91, 12.47, 15.02, 17.44], "cations'_offset_above_their_layer's_anions_A": [null, -0.13, -0.21, -0.2, -0.2, -0.18, -0.28, null], "that_offset_in_the_bulk_A": [-0.29, -0.29, -0.29, -0.29, -0.29, -0.29, -0.29, -0.29], "states_at_the_Fermi_level_per_eV_and_cation": [0.3, 0.036, 0.0057, 0.00032, 8.2e-05, 0.00095, 0.009, 0.06], "nearest_phase_of_each_pair_of_neighbouring_layers": ["distorted", "polar downwards, but distorted", "polar downwards", "polar downwards", "polar downwards", "polar downwards, but distorted", "polar downwards, but distorted"], "cations'_mean_Bader_charge_e": [2.0, 2.55, 2.65, 2.68, 2.68, 2.68, 2.68, 0.98]}, "r²SCAN+rVV10_interfaces": {"bottom": {"outermost_cations_to_the_electrode's_first_plane_A": 2.66, "that_plane's_buckling_A": 0.17, "outermost_non-metals'_heights_beyond_those_cations_A": {"O": [1.27, 1.29, 1.3, 1.32, 1.48, 1.57]}, "contacts_from_the_film_to_the_electrode": [{"pair": "O–Ti", "per_nm2": 22.7, "shortest_and_mean_A": [2.09, 2.18]}, {"pair": "Hf–Ti", "per_nm2": 11.4, "shortest_and_mean_A": [2.87, 3.21]}, {"pair": "Zr–Ti", "per_nm2": 13.9, "shortest_and_mean_A": [2.9, 3.39]}], "the_film_is_reconstructed_here": "Its atoms under the outermost cations lie up to 0.9 Å from the bulk's sites.", "Bader_charge_of_the_electrode's_nearer_half_e_per_nm2": 6.0, "outermost_non-metals'_mean_Bader_charges_e": {"O": -1.42}, "search": "PET-MAD relaxed 192 structures, and DFT tried 4. In J/m² over the chosen one they had 0.00, 0.08, 0.08, 0.11 in r²SCAN+rVV10, roughly, and 0.00, 0.01, 0.04, 0.08 on PET-MAD."}, "top": {"outermost_cations_to_the_electrode's_first_plane_A": 2.35, "that_plane's_buckling_A": 0.15, "outermost_non-metals'_heights_beyond_those_cations_A": {"O": [1.21, 1.22, 1.22]}, "contacts_from_the_film_to_the_electrode": [{"pair": "O–Ti", "per_nm2": 18.9, "shortest_and_mean_A": [1.95, 2.05]}, {"pair": "Ga–Ti", "per_nm2": 22.7, "shortest_and_mean_A": [2.78, 2.96]}], "the_film_is_reconstructed_here": "Its atoms under the outermost cations lie up to 2.2 Å from the bulk's sites.", "this_face_has_reacted": "The electrode took 1 of the film's O in each cell, against 6 of its cations in a plane.", "Bader_charge_of_the_electrode's_nearer_half_e_per_nm2": 8.74, "outermost_non-metals'_mean_Bader_charges_e": {"O": -1.33}, "search": "PET-MAD relaxed 192 structures, and DFT tried 3. In J/m² over the chosen one they had 0.00, 0.11, 0.09 in r²SCAN+rVV10, roughly, and 0.00, 0.13, 0.13 on PET-MAD."}}, "r²SCAN+rVV10_structure": {"formula": "O93Ga6Hf21Zr21Ti40N30", "cell_A": [[5.245, 0.0, 0.0], [0.005, 15.105, 0.0], [0.105, 0.597, 29.537]], "only_these_atoms_are_printed": "those from 0.7 Å inside the outermost cations' planes to 3.7 Å outside", "atoms_x_y_z_A": "Ti 3.72 0.06 -2.75; Ti 1.08 1.58 -2.72; Ti 1.08 13.65 -2.69; Ti 3.64 3.10 -2.68; Ti 1.10 7.63 -2.67; Ti 3.75 6.05 -2.64; Ti 3.58 12.14 -2.61; Ti 1.02 4.62 -2.61; Ti 3.70 9.09 -2.61; Ti 1.05 10.64 -2.59; O 1.96 0.06 -1.57; O 4.55 1.58 -1.48; O 4.43 13.82 -1.32; O 1.87 3.15 -1.30; O 1.85 12.14 -1.29; O 4.52 4.41 -1.27; Zr 2.73 5.03 -0.13; Zr 2.69 10.14 -0.03; Hf 0.13 12.49 -0.02; Hf 0.19 2.79 -0.02; Hf 0.09 7.72 0.02; Zr 3.04 15.05 0.17; Ga 4.79 5.17 17.31; Ga 2.28 12.28 17.42; Ga 0.32 0.37 17.43; Ga 2.96 2.19 17.44; Ga 2.98 7.92 17.50; Ga 0.35 9.77 17.51; O 0.31 3.85 18.60; O 2.90 14.27 18.64; O 0.26 6.56 18.66; O 3.07 5.17 18.66; O 0.25 12.77 18.69; Ti 3.82 12.77 19.70; Ti 1.34 5.21 19.74; Ti 1.10 2.26 19.76; Ti 3.74 0.55 19.77; Ti 1.15 11.29 19.77; Ti 1.20 14.21 19.78; Ti 1.14 8.13 19.78; Ti 3.86 3.72 19.83; Ti 3.74 9.70 19.83; Ti 3.84 6.65 19.85; N 2.03 0.68 20.86; N 4.67 2.13 20.88; N 2.02 9.71 20.88; N 4.63 11.20 20.89; N 2.05 3.67 20.90; N 4.67 8.24 20.90; N 4.66 14.24 20.91; N 2.04 12.73 20.92; N 2.05 6.70 20.94; N 4.71 5.18 20.97"}}, "notes_on_the_results": {"doubts": ["With the film polarised upwards, the top face reacted in the search and isn't abrupt, as the electrode took 3 of the film's O in each cell, against 6 of its cations in a plane.", "With the film polarised downwards, the top face reacted in the search and isn't abrupt, as the electrode took 1 of the film's O in each cell, against 6 of its cations in a plane."]}, "run_times": ["r²SCAN+rVV10 relaxation of the film's bulk crystal in VASP (12 atoms): 974 s on 32 vCPUs (AMD EPYC).", "r²SCAN+rVV10, PBEsol, LDA, RPBE, TASK band edges of the film's bulk crystal in VASP (12 atoms): 110 s on 32 vCPUs (AMD EPYC).", "HSE06 band edges of the film's bulk crystal in VASP (12 atoms): 2,856 s on 32 vCPUs (AMD EPYC).", "r²SCAN+rVV10 Berry phases and PBEsol optical permittivity of the film's bulk crystal in VASP (12 atoms): 1,084 s on 32 vCPUs (AMD EPYC).", "r²SCAN+rVV10 relaxation of an electrode's bulk crystal in VASP (8 atoms): 752 s on 16 vCPUs (AMD EPYC).", "search for an interface's structure with the learned potential PET-MAD, 4 runs (139 to 142 atoms): 707 to 835 s each on 32 vCPUs (AMD EPYC).", "first relaxation of a capacitor with the learned potential PET-MAD, 17 runs (175 to 214 atoms): 13 to 47 s each on 8 vCPUs (AMD EPYC, Intel Xeon).", "r²SCAN+rVV10 relaxation of a capacitor in VASP, with steps from PET-MAD, 20 runs (175 to 214 atoms): 2,074 to 12,925 s each on 32 vCPUs (AMD EPYC, Intel Xeon).", "r²SCAN+rVV10 single point of a capacitor in VASP, with Bader charges by critic2, 3 runs (211 to 214 atoms): 1,982 to 2,504 s each on 32 vCPUs (AMD EPYC, Intel Xeon).", "PBEsol, LDA, RPBE single points of a capacitor in VASP, 3 runs (211 to 214 atoms): 2,217 to 2,989 s each on 32 vCPUs (AMD EPYC, Intel Xeon).", "PBEsol single point of a capacitor in VASP, 3 runs (211 to 214 atoms): 2,469 to 11,060 s each on 32 vCPUs (AMD EPYC).", "r²SCAN+rVV10 single point of a capacitor with spin in VASP, 3 runs (211 to 214 atoms): 4,219 to 7,215 s each on 32 vCPUs (AMD EPYC, Intel Xeon).", "single points of a capacitor in VASP, with no result, 2 runs: 3,731 to 7,361 s each on 32 vCPUs (AMD EPYC).", "r²SCAN+rVV10 band edges and Berry phase of a crystal that repeats the film's middle in VASP, 3 runs (12 atoms): 80 to 472 s each on 32 vCPUs (AMD EPYC).", "TASK single point of a capacitor in VASP (214 atoms): 1,863 s on 32 vCPUs (AMD EPYC)."]}